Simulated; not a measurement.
{"formula": "BaSrW2O8", "space_group": "I-4m2", "property": "orbital make-up of the electronic states", "method": {"name": "r²SCAN, with Löwdin's projections of the states", "program": "our DFT code", "known_error": "In our tests on 61 crystals, our DFT code and VASP agreed within 0.05 eV on a centre and 1 point on a share nine times in ten, but another choice of orbitals often changes a share by 10 to 60% of itself, and typically moves a centre by 0.1 eV, or by 0.3 for an early metal's d and 0.7 for a metal's p."}, "notes": ["Our DFT code projects the states on free atoms' orbitals, made orthogonal by Löwdin's method, and our own script averages over energy, so counts and shares are approximate.", "A shell's centre is the mean energy of the middle 80% of its filled states, over all its element's atoms, and its marks are the means around their 10% and 90% points. Its count includes its share of the bonds, so a formally empty shell has one too.", "What a shell has below the lowest energy that is counted, as in the 2s bands of N, O and F, is left out, so its count can be short.", "Energies are from the valence-band top, and states are counted down to −12 eV, or −17 for Ba 5p. A shell may have gaps between its marks, so its centre is a mean and needn't be a level. Weight in a distant band can pull a mark far out, and the centre too.", "The shares of the highest filled and the lowest empty state are means over any states that are degenerate with them. Those within 0.3 eV can differ, since a flatter band nearby can outweigh that state.", "The rest of the states lies in shells that aren't named, such as most elements' outer s, or in no orbital, as between the atoms. Most metals' empty p shells aren't projected on, so their neighbours' counts and shares take in part of that weight.", "The empty d shells of Ba and Sr are projected on for the shares, and not for the counts.", "The d shells of Ba and Sr are wide enough to take in part of the neighbours' states, so their weight in the filled states can be too high.", "These states are calculated without spin–orbit coupling, which would split Ba 5p and W 5d.", "The remaining notes are on the crystal's structure and ground state.", "In a wide-gap oxide of Ti, V, Nb, Ta, Mo or W, the gap in r²SCAN is typically 0 to 15% below the measured edge of absorption, by our tests."], "values": {"filled_shells": {"Ba 5p": {"electrons_per_atom": 5.9, "centre_eV": -9.13, "lower_mark_eV": -9.2, "upper_mark_eV": -7.4}, "W 5d": {"electrons_per_atom": 3.2, "centre_eV": -3.05, "lower_mark_eV": -3.5, "upper_mark_eV": -2.5}, "O 2p": {"electrons_per_atom": 4.9, "centre_eV": -1.51, "lower_mark_eV": -3.3, "upper_mark_eV": -0.2}}, "shares_within_0.3_eV_of_the_valence_band_top_percent": {"O 2p": 97, "the rest": 2}, "shares_within_0.3_eV_of_the_conduction_band_bottom_percent": {"W 5d": 53, "O 2p": 19, "Ba 5d": 13, "Sr 4d": 12, "the rest": 2}, "shares_of_the_highest_filled_state_percent": {"O 2p": 97, "the rest": 2}, "shares_of_the_lowest_empty_state_percent": {"W 5d": 53, "Ba 5d": 17, "O 2p": 15, "Sr 4d": 15, "the rest": 1}}, "structure": {"cell": {"a": 7.871, "c": 7.028}, "sites": [["Ba", "2a", 0, 0, 0], ["Sr", "2c", 0, 0.5, 0.25], ["W", "2b", 0, 0, 0.5], ["W", "2d", 0, 0.5, 0.75], ["O", "8i", 0.181, 0, 0.6524], ["O", "8i", 0.3242, 0, 0.0914]], "relaxed_in": "r²SCAN", "starting_structure": "a calculated one from the Alexandria database"}, "ground_state": {"method": "r²SCAN", "program": "our DFT code", "energy_above_hull_meV_per_atom": 58, "magnetic_order": "none"}, "notes_on_the_results": {"notes": ["The highest energy at which Ba 5p holds most of the states is −9.00 eV, and the next band begins 5.35 eV above that."]}, "run_times": {"this_property": ["Our DFT code, r²SCAN single point with density of states, 2 runs (12 atoms, 5×5×5 k-mesh, 11×11×11 k-mesh for the density of states): 23 s each on 16 vCPUs (AMD EPYC).", "Of these, the runs added for the analysis of the shells (methods run: r²SCAN) used 6.1 vCPU-minutes.", "Of these, the runs added for the analysis of the band edges (methods run: r²SCAN) used 6.1 vCPU-minutes.", "A calculation may also rest on runs that weren't added for it."]}}